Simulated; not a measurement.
{"formula": "TaNb12Sn3", "space_group": "Pmmm", "property": "optical response and colour of a metal", "method": {"name": "r²SCAN", "program": "dft", "known_error": "In our tests on 21 metals, its reflectance near 633 nm missed the measured one by 4 percentage points in the median, but by 19 to 28 in copper, TiN and AuAl₂, and in an earlier test by 38 in VN."}, "notes": ["The spectrum is that of independent particles, without local fields or spin–orbit coupling. The free electrons' damping isn't calculated, but taken as 0.1 eV. The transitions between bands are smeared by 0.1 eV, and their lifetimes, which would smooth peaks and dips, are left out.", "A reflectance is a flat surface's at normal incidence, and the colour is that of its mirror reflection in daylight. They and ε are means over polarisations. The film is free-standing and has that mean ε, and the sunlight is AM1.5G. The sphere is far smaller than the wavelength, and a value for a range is a mean over photon energy.", "The lowest plasmon is taken as the first energy at which ε₁ rises through zero with an ε₂ under 2, or under 5 if that zero is sharp. The strongest peak of energy loss can lie far higher. Over 8 eV ε₁ often grazes zero, so the plasmon can be many eV wide, and another zero could have counted. Its energy hasn't been tested against measurement."], "values": {"unscreened_plasma_energy_of_free_electrons_eV": 2.62, "least_unscreened_plasma_energy_over_polarisations_eV": 2.42, "polarisation_of_plasmon_and_onset": "along c", "lowest_plasmon_eV": 19.84, "interband_onset_eV": null, "reflectance_percent": {"450 nm": 55, "550 nm": 57, "633 nm": 60, "650 nm": 61}, "permittivity_at_633_nm": {"ε1": -3.1, "ε2": 26}, "interband_ε2": {"0.5 eV": 117, "0.75 eV": 76, "1 eV": 55, "1.25 eV": 44, "1.5 eV": 36, "2 eV": 26, "3 eV": 19, "5 eV": 11}, "plasmonic_quality_−ε1/ε2_at_633_nm": 0.12, "colour_CIELAB": {"L*": 81, "a*": 1, "b*": 3, "C*": 3}, "sunlight_absorbed_by_an_opaque_piece_percent": 37, "daylight_through_a_10_nm_film_percent": 18, "width_of_hyperbolic_range_eV": 0.0, "absorption_of_a_small_sphere_in_water_um2_per_um3": {"400 to 700 nm": 12, "700 to 1350 nm": 3.7}, "mean_interband_ε2_from_800_to_2500_nm": 61}, "structure": {"cell": {"a": 5.284, "b": 5.314, "c": 10.572}, "sites": [["Ta", "1a", 0, 0, 0], ["Nb", "2k", 0.2419, 0.5, 0], ["Nb", "2l", 0.2476, 0.5, 0.5], ["Nb", "2s", 0.5, 0, 0.1205], ["Nb", "2s", 0.5, 0, 0.3732], ["Nb", "4u", 0, 0.2433, 0.2463], ["Sn", "1c", 0, 0, 0.5], ["Sn", "2t", 0.5, 0.5, 0.2503]], "relaxed_in": "r²SCAN", "starting_structure": "a calculated one from the Alexandria database"}, "ground_state": {"method": "r²SCAN", "program": "dft", "energy_above_hull_meV_per_atom": 0, "magnetic_order": "none"}, "notes_on_the_results": {"notes": ["The free electrons' plasma energy is 2.62 eV (2.7 along a, 2.4 along b and 2.8 along c). The plasmon is given for light polarised along c, where the crystal conducts best. That polarisation's ε₁ first rises through zero at 1.53 eV, but with an ε₂ of 32 that is too damped to count as a plasmon. The lowest zero that is sharp, or has little loss, is the plasmon at 19.84 eV.", "For light polarised along c, the ε₂ of the transitions between bands is already over 1 at 0.3 eV, the lowest energy that is looked at, so no onset is given. A clear window, in which it stays under 1 just above the plasmon, is looked for only where the plasmon lies under 5 eV.", "At 633 nm, depending on the polarisation, it reflects 62% along a, 59% along b and 60% along c, a contrast of 2 points by the unrounded values.", "The absorption of a small sphere of it in water has no strong, clear peak between 0.5 and 5 eV, but rises to 49 μm² per μm³ by 5 eV. The sphere's plasmon needs ε₁ near −3.5 and a small ε₂.", "From 2.45 eV to 2.78 eV, ε₁ is negative for one polarisation and positive for another, and that is the widest of several such stretches. But to count as hyperbolic it has to be larger in size than ε₂ in both, and no such range is 0.05 eV wide. Within that stretch it comes nearest at 2.60 eV, where ε is −2.0 + 20i along a, 0.61 + 20i along b and −1.2 + 21i along c."]}, "run_times": {"this_property": ["r²SCAN single point with independent-particle optics (16 atoms, 196 k-points, 98-point k-mesh for the optics, 259 bands, k·p interpolation between the k-points): 5.5 min on 4 vCPUs (AMD EPYC)."]}}